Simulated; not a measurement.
{"formula": "Rh2As", "space_group": "Fm-3m", "property": "surface energy and work function", "of": {"face": "(1 1 1)", "termination": "Rh, with As at 0.82 Å beneath it as cut"}, "method": {"name": "r²SCAN on a slab", "program": "dft", "known_error": "In our r²SCAN tests, work functions were 0.2 eV too low on average and up to 0.7 (37 faces of 16 crystals), and five elements' mean surface energies within 21% of measurement; compounds' are untested."}, "notes": ["The surface stress is rough: in our test on one face of a metal, it went from 0.8 to 1.9 N/m with the mesh and the thickness.", "The cut breaks 21.4 Rh–Rh (2.85 Å) and 14.3 Rh–As (2.46 Å) bonds per nm², for the two new faces together.", "The slab is bare and stoichiometric. A learned potential (PET-OMat) chose its cut and starting positions, from which r²SCAN relaxed it. A reconstruction may have been missed, and no other thickness was tried."], "structure": {"cell": {"a": 5.692}, "sites": [["Rh", "8c", 0.25, 0.25, 0.25], ["As", "4a", 0, 0, 0]], "relaxed_in": "r²SCAN", "starting_structure": "a calculated one from the Materials Project", "slab": {"atoms": 15, "thickness_A": 16.4, "surface_cell": {"a": 4.02, "b": 4.02, "gamma": 120.0}}}, "values": {"surface_energy_J_per_m2": 1.56, "work_function_eV": 4.69, "tensile_surface_stress_averaged_over_directions_N_per_m": 1.6, "outer_atoms_move_out_from_slab_middle_A": {"Rh": -0.11}}, "ground_state": {"method": "r²SCAN", "program": "dft", "energy_above_hull_meV_per_atom": 0, "magnetic_order": "none"}, "run_times": {"this_property": ["The learned potential PET-OMat, first guess at the structure, which DFT may not use (3 atoms): 10 s on 4 vCPUs (Intel Xeon).", "The learned potential PET-OMat, screening and relaxations of candidate slabs, 3 runs (at most 112 atoms): from 30 s (1 face) to 80 s (7 faces) on 16 vCPUs (AMD EPYC), summing to 2.4 min.", "r²SCAN relaxation in a fixed cell, 4 runs (cell with vacuum, 4 steps): from 8 s (15 atoms, 81 k-points) to 32 s (30 atoms, 49 k-points) on 16 vCPUs (AMD EPYC), summing to 97 s.", "r²SCAN single point, 4 runs: from 26 s (3 atoms, 3,920 k-points) to 50 s (3 atoms, 4,620 k-points) on 4 vCPUs (AMD EPYC), summing to 2.4 min.", "r²SCAN single point, 3 runs (cell with vacuum): from 27 s to 51 s (both of those: 30 atoms, 100 k-points) on 16 vCPUs (AMD EPYC), summing to 2.1 min.", "Together these used 1.8 vCPU-hours.", "These runs were for 4 cuts of its faces together."]}}